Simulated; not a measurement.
{"formula": "LaErO3", "space_group": "Pnma", "property": "large polarons", "method": {"name": "r²SCAN, by Fröhlich's model and Feynman's solution of it, from the band masses, the Born charges and the vibrations at Γ", "program": "our DFT code", "known_error": "In our tests on six simple semiconductors and halides, the electrons' coupling lay within 20% of the value that follows from measurements in five (listed by Devreese, arXiv:cond-mat/0004497) and was half of it in CuCl (whose measured phonon we took from memory), and holes, edges of d or f bands and compounds of Pb, Bi or Po weren't tested; none of those tests used our PAW files with 4f in the core."}, "notes": ["With 4f held in the core, the band edges are those of the other electrons, and the real crystal may have a 4f level between them.", "Masses are in electron masses, at the polar phonons' energy from each band edge, and α is the Fröhlich coupling. The model leaves out short-range forces, which can trap a carrier whatever its α.", "Here k is in the reciprocal vectors of the cell that is given.", "The remaining notes are on the crystal's structure and ground state.", "Er is calculated as trivalent, with its 4f electrons held in the core, so their moment and levels are left out. Its PAW file is pslibrary's, regenerated with an added f projector that was set by agreement with VASP.", "The gap in r²SCAN is usually too narrow, but the 4f levels that are left out, above all Pr's and Tb's, can really lie inside a wide gap, and make the real one narrower still."], "caution": "Some of these results are doubtful; see the notes after them.", "structure": {"cell": {"a": 6.045, "b": 8.436, "c": 5.848}, "sites": [["La", "4c", 0.0491, 0.25, 0.4851], ["Er", "4a", 0, 0, 0], ["O", "4c", 0.4458, 0.25, 0.6242], ["O", "8d", 0.195, 0.566, 0.6932]], "relaxed_in": "r²SCAN", "starting_structure": "a measured one from the Crystallography Open Database"}, "values": {"electron_frohlich_coupling": 5.41, "electron_polaron_binding_meV": 341, "electron_polaron_mass_m_e": null, "hole_frohlich_coupling": null, "hole_polaron_binding_meV": null, "hole_polaron_mass_m_e": null, "mean_longitudinal_polar_phonon_meV": 58}, "ground_state": {"method": "r²SCAN", "program": "our DFT code", "energy_above_hull_meV_per_atom": 4, "magnetic_order_without_4f_moments": "none"}, "notes_on_the_results": {"notes": ["ε∞ is 4.26 and ε₀ is 34.2, and 1/ε∞ − 1/ε₀, as a mean over directions, is 0.205. The longitudinal polar modes that screen most lie between 31 and 74 meV.", "Electrons, at Γ: the conductivity mass is 2.5, and α uses ⟨√m⟩² = 2.8. Summed over the polar modes, α is 5.41, and with a mean phonon of 58 meV the length √(ħ/2mω) is 4.8 Å. The polaron is bound by 341 meV, and its mass is 29. With the band's anisotropy, the coupling is taken to add to the polaron's mass as α = 6.71 would in a round band. By direction and band, the masses run from about 1.5 to 8.6 or more, so one mass stands for them only roughly. The polaron's mass counts as no value, since at so strong a coupling it rises steeply with any error in α, and the carrier may trap itself.", "Holes, at a point near k = (0.13, 0.04, 0.3): the conductivity mass is 2.3, and α uses ⟨√m⟩² = 2.6. Summed over the polar modes, α is 5.27, and with a mean phonon of 57 meV the length √(ħ/2mω) is 5.0 Å. The polaron is bound by 327 meV, and its mass is 15. With the band's anisotropy, the coupling is taken to add to the polaron's mass as α = 5.92 would in a round band. By direction and band, the masses run from about 1.3 to 4.6 or more, so one mass stands for them only roughly. The polaron's mass is unsure, since at so strong a coupling it rises steeply with any error in α, and the carrier may trap itself. None of these numbers for the holes counts as a value, since in r²SCAN another valley at a point near k = (0.37, 0.23, 0), or a flat stretch of the band, lies within 0.05 eV of their edge, and the model leaves that out.", "The remaining notes are on the crystal's structure and ground state.", "Learned potentials relaxed some other structures of this formula and put them higher, and DFT didn't calculate them, so one may still be lower."]}, "run_times": {"this_property": ["Our DFT code, r²SCAN DFPT Γ-point phonons, permittivity and Born charges with their ground state (20 atoms, 36 k-points, 144-point k-mesh for the field's response in a reduced basis): 5.7 min on 16 vCPUs (AMD EPYC).", "Our DFT code, r²SCAN single point with band energies, 2 runs (20 atoms, 36 k-points): 11 s (bands at 56 k-points) and 28 s (bands at 392 k-points) on 16 vCPUs (AMD EPYC).", "Our DFT code, r²SCAN single point with band energies, 2 runs (20 atoms, 36 k-points, bands at 14 k-points): 14 to 15 s each on 4 vCPUs (AMD EPYC).", "Together these used 1.7 vCPU-hours."]}}